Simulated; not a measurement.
{"formula": "Sb2Si3O9", "space_group": "P6_3/m", "property": "electric field gradients and quadrupole couplings", "method": {"name": "r²SCAN+rVV10", "program": "dft", "known_error": "In our tests on 74 crystals, 83 quadrupole couplings of various elements lay typically 10% from the measured ones, and within 25% four times in five, though small ones can be far off."}, "notes": ["The gradients are for atoms at rest. Vzz is the tensor's principal value of largest size. A coupling is the size of eQVzz/h, for the isotope's tabulated quadrupole moment Q (Stone, IAEA, INDC(NDS)-0833, 2021). A site's number counts its element's sites in the structure's order.", "Spin–orbit coupling is left out, which can move the gradients at and beside Sb. In our tests it moved some heavy elements' by next to nothing, and Bi's in Bi₂Se₃ by over half.", "The remaining notes are on the crystal's structure and ground state.", "The gap in r²SCAN+rVV10 is typically 20 to 30% too narrow, by our tests."], "structure": {"cell": {"a": 6.879, "c": 9.147}, "sites": [["Sb", "4f", "1/3", "2/3", 0.0188], ["Si", "6h", 0.2799, 0.0753, 0.25], ["O", "6h", 0.0656, 0.8189, 0.25], ["O", "12i", 0.0995, 0.678, 0.6038]], "relaxed_in": "r²SCAN+rVV10", "starting_structure": "a calculated one from the Materials Project"}, "values": {"sites": {"Sb": {"Vzz_1e21_V_per_m2": -41.2, "asymmetry": 0.0, "Vzz_axis": "along c", "isotope": "121Sb", "quadrupole_coupling_size_MHz": 541, "highest_NQR_line_MHz": 162}, "Si": {"Vzz_1e21_V_per_m2": 2.06, "asymmetry": 0.16}, "O1": {"Vzz_1e21_V_per_m2": 8.17, "asymmetry": 0.34, "isotope": "17O", "quadrupole_coupling_size_MHz": 5.06, "highest_NQR_line_MHz": 1.48}, "O2": {"Vzz_1e21_V_per_m2": 8.7, "asymmetry": 0.48, "isotope": "17O", "quadrupole_coupling_size_MHz": 5.38, "highest_NQR_line_MHz": 1.55}}}, "ground_state": {"method": "r²SCAN+rVV10", "program": "dft", "energy_above_hull_meV_per_atom": 0, "magnetic_order": "none"}, "notes_on_the_results": {"notes": ["By Löwdin's projections, Sb's p orbital along the axis of Vzz holds 0.81 electrons, and the two across it 0.46 each on average. These counts move charge from anions to cations, so they compare only between sites with like neighbours, and to about 0.03 electron. In our tests such counts followed large changes of a gradient, but not always those of about 10%."]}, "run_times": {"this_property": ["r²SCAN+rVV10 single point with electric field gradients (28 atoms, 144 k-points): 13 s on 16 vCPUs (AMD EPYC).", "r²SCAN+rVV10 single point (28 atoms, 144 k-points): 14 s on 16 vCPUs (AMD EPYC).", "Together these used 7.2 vCPU-minutes."]}}